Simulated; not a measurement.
{"series": "Core levels of the products of the adsorption of the methylaluminium chlorides on bare Si(100), with buckled dimers (p(2×2))", "what_changes": "the number of Cl", "about": "These values are gathered from the members' own records, and the series may have further members that aren't given here. A pair of members is compared in the methods that have both. The methods disagree on it if two put it in opposite orders, each by more than any stated margin, and it's otherwise too close to tell if one is within that margin. Signs are counted likewise. A percentage is null where the mean size is within the margin. Agreement between methods doesn't show that they're right.", "quantities": [{"quantity": "Al 2p3/2 binding energy from the clean face's vacuum level, in eV", "methods_and_checks": ["Plane-wave PAW DFT in VASP 6.6.1, as the difference of total energies with and without a core hole, corrected on a surface for the hole's periodic images. Each functional takes the same structure, which r²SCAN+rVV10 in our DFT code relaxed, mostly from a learned potential's proposal. Each element's binding energies are tied to one measured line, so the functionals' agreement on their size shows little, and it's their changes between members that test them. The runs have a frozen core, and on our test molecules r²SCAN's 2p shifts of Al, Si, P and S were on average 6 to 7% larger than all-electron PySCF's, by up to 0.6 eV, and some metals' were off by as large a share or more. A small shift whose initial- and final-state parts nearly cancel can be off by a larger one. A member with unlike atoms of an element gives the sort that its note names. Unless the quantity names an element, that atom can be of another element from one member to the next, as the one that binds comes first. Outside metals each face has its own zero, its vacuum level, so a change of binding energy between faces includes that of their potentials, and spectra wouldn't show it as it stands. Members can differ in their site and coverage, and their own records have the known errors."], "members": [{"member": "AlMe3", "note": "2p3/2 of Al in C2H6Al, bonded to 2 C, and to 2 Si of the surface; its sort is unchecked against measurements", "r²SCAN": 77.28, "HSE06": 77.23, "PBEsol": 77.27}, {"member": "AlMe2Cl", "note": "2p3/2 of Al in CH3AlCl, bonded to C and Cl, and to 2 Si of the surface; its sort is unchecked against measurements", "r²SCAN": 77.87, "HSE06": 77.83, "PBEsol": 77.8}, {"member": "AlMeCl2", "note": "2p3/2 of Al in AlCl2, bonded to 2 Cl, and to Si of the surface; its sort is unchecked against measurements", "r²SCAN": 79.75, "HSE06": 79.79, "PBEsol": 79.49}], "agreement": {"margin": 0.1, "all methods": {"on_each_member's_sign": {"agree": 3, "disagree": 0}, "on_each_pair's_order": {"agree": 3, "disagree": 0}}, "HSE06 against r²SCAN": {"on_each_member's_sign": {"agree": 3, "disagree": 0}, "on_each_pair's_order": {"agree": 3, "disagree": 0}, "mean_difference": -0.0167, "mean_absolute_difference_as_percent_of_the_mean_size": 0.1, "mean_absolute_difference_in_changes_between_members_as_percent_of_their_mean_size": 3.6}, "PBEsol against r²SCAN": {"on_each_member's_sign": {"agree": 3, "disagree": 0}, "on_each_pair's_order": {"agree": 3, "disagree": 0}, "mean_difference": -0.113, "mean_absolute_difference_as_percent_of_the_mean_size": 0.1, "mean_absolute_difference_in_changes_between_members_as_percent_of_their_mean_size": 10.1}}}, {"quantity": "shift of the named atom's line from the free molecule's, in eV", "methods_and_checks": ["Plane-wave PAW DFT in VASP 6.6.1, as the difference of total energies with and without a core hole, corrected on a surface for the hole's periodic images. Each functional takes the same structure, which r²SCAN+rVV10 in our DFT code relaxed, mostly from a learned potential's proposal. Each element's binding energies are tied to one measured line, so the functionals' agreement on their size shows little, and it's their changes between members that test them. The runs have a frozen core, and on our test molecules r²SCAN's 2p shifts of Al, Si, P and S were on average 6 to 7% larger than all-electron PySCF's, by up to 0.6 eV, and some metals' were off by as large a share or more. A small shift whose initial- and final-state parts nearly cancel can be off by a larger one. A member with unlike atoms of an element gives the sort that its note names. Unless the quantity names an element, that atom can be of another element from one member to the next, as the one that binds comes first. Outside metals each face has its own zero, its vacuum level, so a change of binding energy between faces includes that of their potentials, and spectra wouldn't show it as it stands. Members can differ in their site and coverage, and their own records have the known errors."], "members": [{"member": "AlMe3", "note": "2p3/2 of Al in C2H6Al, bonded to 2 C, and to 2 Si of the surface; counted from free AlMe3's Al bonded to 3 C; its sort is unchecked against measurements", "r²SCAN": -2.06, "HSE06": -2.07, "PBEsol": -2.05}, {"member": "AlMe2Cl", "note": "2p3/2 of Al in CH3AlCl, bonded to C and Cl, and to 2 Si of the surface; counted from free AlMe2Cl's Al bonded to 2 C and Cl; its sort is unchecked against measurements", "r²SCAN": -2.58, "HSE06": -2.61, "PBEsol": -2.57}, {"member": "AlMeCl2", "note": "2p3/2 of Al in AlCl2, bonded to 2 Cl, and to Si of the surface; counted from free AlMeCl2's Al bonded to C and 2 Cl; its sort is unchecked against measurements", "r²SCAN": -1.8, "HSE06": -1.75, "PBEsol": -1.89}], "agreement": {"margin": 0.1, "all methods": {"on_each_member's_sign": {"agree": 3, "disagree": 0}, "on_each_pair's_order": {"agree": 3, "disagree": 0}}, "HSE06 against r²SCAN": {"on_each_member's_sign": {"agree": 3, "disagree": 0}, "on_each_pair's_order": {"agree": 3, "disagree": 0}, "mean_difference": 0.00333, "mean_absolute_difference_as_percent_of_the_mean_size": 1.4, "mean_absolute_difference_in_changes_between_members_as_percent_of_their_mean_size": 10.3}, "PBEsol against r²SCAN": {"on_each_member's_sign": {"agree": 3, "disagree": 0}, "on_each_pair's_order": {"agree": 3, "disagree": 0}, "mean_difference": -0.0233, "mean_absolute_difference_as_percent_of_the_mean_size": 1.7, "mean_absolute_difference_in_changes_between_members_as_percent_of_their_mean_size": 12.8}}}, {"quantity": "C 1s binding energy from the clean face's vacuum level, in eV", "methods_and_checks": ["Plane-wave PAW DFT in VASP 6.6.1, as the difference of total energies with and without a core hole, corrected on a surface for the hole's periodic images. Each functional takes the same structure, which r²SCAN+rVV10 in our DFT code relaxed, mostly from a learned potential's proposal. Each element's binding energies are tied to one measured line, so the functionals' agreement on their size shows little, and it's their changes between members that test them. The runs have a frozen core, and on our test molecules r²SCAN's 2p shifts of Al, Si, P and S were on average 6 to 7% larger than all-electron PySCF's, by up to 0.6 eV, and some metals' were off by as large a share or more. A small shift whose initial- and final-state parts nearly cancel can be off by a larger one. A member with unlike atoms of an element gives the sort that its note names. Unless the quantity names an element, that atom can be of another element from one member to the next, as the one that binds comes first. Outside metals each face has its own zero, its vacuum level, so a change of binding energy between faces includes that of their potentials, and spectra wouldn't show it as it stands. Members can differ in their site and coverage, and their own records have the known errors."], "members": [{"member": "AlMe3", "note": "1s of C in CH3, bonded to 3 H, and to Si of the surface; its sort is unchecked against measurements", "r²SCAN": 288.92, "HSE06": 288.91, "PBEsol": 288.9}, {"member": "AlMe2Cl", "note": "1s of C in CH3, bonded to 3 H, and to Si of the surface; its sort is unchecked against measurements", "r²SCAN": 288.72, "HSE06": 288.71, "PBEsol": 288.71}, {"member": "AlMeCl2", "note": "1s of C in CH3, bonded to 3 H, and to Si of the surface; its sort is unchecked against measurements", "r²SCAN": 288.85, "HSE06": 288.84, "PBEsol": 288.85}], "agreement": {"margin": 0.1, "all methods": {"on_each_member's_sign": {"agree": 3, "disagree": 0}, "on_each_pair's_order": {"agree": 2, "disagree": 0, "too_close_to_tell": 1}}, "HSE06 against r²SCAN": {"on_each_member's_sign": {"agree": 3, "disagree": 0}, "on_each_pair's_order": {"agree": 2, "disagree": 0, "too_close_to_tell": 1}, "mean_difference": -0.01, "mean_absolute_difference_as_percent_of_the_mean_size": 0.0, "mean_absolute_difference_in_changes_between_members_as_percent_of_their_mean_size": 0.0}, "PBEsol against r²SCAN": {"on_each_member's_sign": {"agree": 3, "disagree": 0}, "on_each_pair's_order": {"agree": 2, "disagree": 0, "too_close_to_tell": 1}, "mean_difference": -0.01, "mean_absolute_difference_as_percent_of_the_mean_size": 0.0, "mean_absolute_difference_in_changes_between_members_as_percent_of_their_mean_size": 10.0}}}, {"quantity": "shift from the substrate's own line, of a surface atom that the species has changed, in eV", "methods_and_checks": ["Plane-wave PAW DFT in VASP 6.6.1, as the difference of total energies with and without a core hole, corrected on a surface for the hole's periodic images. Each functional takes the same structure, which r²SCAN+rVV10 in our DFT code relaxed, mostly from a learned potential's proposal. Each element's binding energies are tied to one measured line, so the functionals' agreement on their size shows little, and it's their changes between members that test them. The runs have a frozen core, and on our test molecules r²SCAN's 2p shifts of Al, Si, P and S were on average 6 to 7% larger than all-electron PySCF's, by up to 0.6 eV, and some metals' were off by as large a share or more. A small shift whose initial- and final-state parts nearly cancel can be off by a larger one. A member with unlike atoms of an element gives the sort that its note names. Unless the quantity names an element, that atom can be of another element from one member to the next, as the one that binds comes first. Outside metals each face has its own zero, its vacuum level, so a change of binding energy between faces includes that of their potentials, and spectra wouldn't show it as it stands. Members can differ in their site and coverage, and their own records have the known errors."], "members": [{"member": "AlMe3", "note": "2p3/2 of surface Si bonded to 3 Si, and to C of the species; its sort is unchecked against measurements", "r²SCAN": 0.23, "HSE06": 0.23, "PBEsol": 0.19}, {"member": "AlMe2Cl", "note": "2p3/2 of surface Si bonded to 3 Si, and to C of the species; its sort is unchecked against measurements", "r²SCAN": 0.2, "HSE06": 0.2, "PBEsol": 0.17}, {"member": "AlMeCl2", "note": "2p3/2 of surface Si bonded to 3 Si, and to C of the species; its sort is unchecked against measurements", "r²SCAN": 0.23, "HSE06": 0.23, "PBEsol": 0.21}], "agreement": {"margin": 0.1, "all methods": {"on_each_member's_sign": {"agree": 3, "disagree": 0}, "on_each_pair's_order": {"agree": 0, "disagree": 0, "too_close_to_tell": 3}}, "HSE06 against r²SCAN": {"on_each_member's_sign": {"agree": 3, "disagree": 0}, "on_each_pair's_order": {"agree": 0, "disagree": 0, "too_close_to_tell": 3}, "mean_difference": 0.0, "mean_absolute_difference_as_percent_of_the_mean_size": 0.0, "mean_absolute_difference_in_changes_between_members_as_percent_of_their_mean_size": null}, "PBEsol against r²SCAN": {"on_each_member's_sign": {"agree": 3, "disagree": 0}, "on_each_pair's_order": {"agree": 0, "disagree": 0, "too_close_to_tell": 3}, "mean_difference": -0.03, "mean_absolute_difference_as_percent_of_the_mean_size": 13.6, "mean_absolute_difference_in_changes_between_members_as_percent_of_their_mean_size": null}}}, {"quantity": "Cl 2p3/2 binding energy from the clean face's vacuum level, in eV", "methods_and_checks": ["Plane-wave PAW DFT in VASP 6.6.1, as the difference of total energies with and without a core hole, corrected on a surface for the hole's periodic images. Each functional takes the same structure, which r²SCAN+rVV10 in our DFT code relaxed, mostly from a learned potential's proposal. Each element's binding energies are tied to one measured line, so the functionals' agreement on their size shows little, and it's their changes between members that test them. The runs have a frozen core, and on our test molecules r²SCAN's 2p shifts of Al, Si, P and S were on average 6 to 7% larger than all-electron PySCF's, by up to 0.6 eV, and some metals' were off by as large a share or more. A small shift whose initial- and final-state parts nearly cancel can be off by a larger one. A member with unlike atoms of an element gives the sort that its note names. Unless the quantity names an element, that atom can be of another element from one member to the next, as the one that binds comes first. Outside metals each face has its own zero, its vacuum level, so a change of binding energy between faces includes that of their potentials, and spectra wouldn't show it as it stands. Members can differ in their site and coverage, and their own records have the known errors."], "members": [{"member": "AlMe2Cl", "note": "2p3/2 of Cl in CH3AlCl, bonded to Al; its sort is unchecked against measurements", "r²SCAN": 203.36, "HSE06": 203.29, "PBEsol": 203.37}, {"member": "AlMeCl2", "note": "2p3/2 of Cl in AlCl2, bonded to Al; its sort is unchecked against measurements", "r²SCAN": 204.58, "HSE06": 204.56, "PBEsol": 204.49}], "agreement": {"margin": 0.1, "all methods": {"on_each_member's_sign": {"agree": 2, "disagree": 0}, "on_each_pair's_order": {"agree": 1, "disagree": 0}}, "HSE06 against r²SCAN": {"on_each_member's_sign": {"agree": 2, "disagree": 0}, "on_each_pair's_order": {"agree": 1, "disagree": 0}, "mean_difference": -0.045, "mean_absolute_difference_as_percent_of_the_mean_size": 0.0, "mean_absolute_difference_in_changes_between_members_as_percent_of_their_mean_size": 4.1}, "PBEsol against r²SCAN": {"on_each_member's_sign": {"agree": 2, "disagree": 0}, "on_each_pair's_order": {"agree": 1, "disagree": 0}, "mean_difference": -0.04, "mean_absolute_difference_as_percent_of_the_mean_size": 0.0, "mean_absolute_difference_in_changes_between_members_as_percent_of_their_mean_size": 8.2}}}]}